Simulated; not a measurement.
{"formula": "Pb3TeO6", "space_group": "R-3", "property": "refractive index and optical absorption", "method": {"name": "r²SCAN by independent particles, moved to HSE06's gap, without excitons, local fields, phonons or spin–orbit coupling", "program": "dft", "known_error": "In our tests on 54 crystals with direct gaps over 1.2 eV, it missed the refractive index measured below the gap by 3% on average, while Abbe numbers were about a quarter too high, and absorption near the edge was often only half the measured."}, "notes": ["If p, d or f levels of Pb and Te form a band edge, spin–orbit coupling mixes them, which can brighten a weak or forbidden transition, though not one that parity forbids, and can shrink the spread between polarisations.", "The onsets share the error of HSE06's gap. In our tests on 56 compounds of Tl, Pb or Bi, HSE06 without spin–orbit coupling missed the measured gap by 0.5 eV on average, and was usually too wide.", "Coordinates of k are in the reciprocal axes of the conventional cell.", "The remaining notes are on the crystal's structure and ground state.", "The gap in r²SCAN is typically 20 to 30% too narrow, by our tests.", "With spin–orbit coupling a gap in r²SCAN is usually too narrow, so it needn't be nearer the real one than the gap without."], "caution": "Some of these results are doubtful; see the notes after them.", "values": {"refractive_index_at_long_wavelengths": 2.23, "electronic_permittivity": 4.98, "refractive_index_at_589_nm": 2.34, "refractive_index_at_589_nm_by_polarisation": {"across c": 2.35, "along c": 2.32}, "birefringence_at_long_wavelengths": 0.022, "birefringence_at_589_nm": 0.036, "abbe_number": 14, "onset_of_direct_absorption_at_1_per_μm_eV": 3.35, "onset_above_band_gap_eV": 0.19, "onset_of_direct_absorption_at_10_per_μm_eV": 3.42, "direct_absorption_at_589_nm_per_μm": 0, "efficiency_of_an_ideal_solar_cell_0.5_μm_thick_by_direct_absorption_percent": 1.8}, "structure": {"cell": {"a": 10.413, "c": 10.856}, "sites": [["Pb", "18f", 0.0363, 0.2602, 0.2057], ["Te", "3a", 0, 0, 0], ["Te", "3b", 0, 0, 0.5], ["O", "18f", 0.0098, 0.156, 0.896], ["O", "18f", 0.0553, 0.1766, 0.4005]], "relaxed_in": "r²SCAN", "starting_structure": "a calculated one from the Alexandria database"}, "ground_state": {"method": "r²SCAN", "program": "dft", "energy_above_hull_meV_per_atom": 48, "magnetic_order": "none"}, "notes_on_the_results": {"notes": ["Every transition is moved up by 0.69 eV, which makes the least direct gap 3.35 eV, as in HSE06. The band gap in HSE06 is 3.17 eV, and without phonons nothing is absorbed between the two.", "The transition across r²SCAN's least direct gap, at a point near k = (0, 0.08, 0.67), is weak: its Kane energy 2|p|²/m is 0.57 eV, as a mean over polarisations (0.85 across c and 0.00 along c). The first transition at that point whose mean Kane energy is 1 eV or more lies 1.30 eV higher. But absorption is strong just above that gap, so the transition across the least direct gap doesn't describe the edge.", "Some polarisation reaches 1 per μm at 3.35 eV, and at 3.47 eV all of them do, a spread of 0.11 eV. By axis, it is first reached at 3.35 eV across c and 3.47 eV along c.", "Up to 10 eV, the mean ε₂, smoothed by 0.1 eV, has peaks of 5.5 at 6.5 eV and 5.6 at 8.5 eV.", "Sunlight (AM1.5G) offers 1.2 mA/cm² above the band gap of 3.17 eV, of which a film 500 nm thick on a mirror, with no reflection at its front, absorbs 0.7 by direct transitions. With only the radiative loss of a perfect absorber with that gap, a film's efficiency would be 1.8%.", "Spin–orbit coupling, which is left out, narrows the least direct gap by 0.17 eV, and may move the onsets by as much."]}, "run_times": {"this_property": ["HSE06 single point with band energies (20 atoms, 54 k-points, bands at 6 k-points): 75 s on 16 vCPUs (Intel Xeon).", "r²SCAN single point with independent-particle optics (20 atoms, 54 k-points, 163 bands, k·p interpolation between the k-points): 2.1 min on 4 vCPUs (Intel Xeon).", "r²SCAN single point with independent-particle optics (20 atoms, 54 k-points, 1 k-point for the optics, 34 empty bands): 40 s on 4 vCPUs (Intel Xeon).", "Together these used 31 vCPU-minutes."]}}